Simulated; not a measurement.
{"formula": "Cs2PbNpS4", "space_group": "P2/m", "property": "orbital make-up of the electronic states", "method": {"name": "r²SCAN+rVV10, with Löwdin's projections of the states", "program": "our DFT code", "known_error": "In our tests on 61 crystals, our DFT code and VASP agreed within 0.05 eV on a centre and 1 point on a share nine times in ten, but another choice of orbitals often changes a share by 10 to 60% of itself, and typically moves a centre by 0.1 eV, or by 0.3 for an early metal's d and 0.7 for a metal's p."}, "notes": ["Our DFT code projects the states on free atoms' orbitals, made orthogonal by Löwdin's method, and our own script averages over energy, so counts and shares are approximate.", "A shell's centre is the mean energy of the middle 80% of its filled states, over all its element's atoms, and its marks are the means around their 10% and 90% points. Its count includes its share of the bonds, so a formally empty shell has one too.", "Energies are from the valence-band top, and states are counted down to −12 eV, or −17 for Cs 5p, Pb 6s, Pb 6p, Np 6d and S 3p. A shell may have gaps between its marks, so its centre is a mean and needn't be a level. Weight in a distant band can pull a mark far out, and the centre too.", "In reality the 5f states of Np are much changed by spin–orbit coupling and by correlation, which are left out, so their figures are only a rough guide.", "The shares of the highest filled and the lowest empty state are means over any states that are degenerate with them. Those within 0.3 eV can differ, since a flatter band nearby can outweigh that state.", "The rest of the states lies in shells that aren't named, such as most elements' outer s, or in no orbital, as between the atoms. Most metals' empty p shells aren't projected on, so their neighbours' counts and shares take in part of that weight.", "The empty d shell of Cs isn't projected on, so the other atoms' shares take in part of that weight.", "The d shell of Np is wide enough to take in part of the neighbours' states, so its weight in the filled states can be too high.", "These states are calculated without spin–orbit coupling, which would split Cs 5p and Pb 6p.", "The remaining notes are on the crystal's structure and ground state.", "A partly filled 5f shell has several states in r²SCAN, and a calculation can end in one that is up to 0.1 eV per atom above the lowest, with another gap and another ranking of the magnetic orders.", "The ground state's moments on neptunium are the spins alone, without the orbital moments that spin–orbit coupling brings. The real moments on neptunium, and their order, may be quite different, or they may vanish.", "r²SCAN puts the filled 5f levels of neptunium too high and the empty ones too low, so the real gap may be much wider than r²SCAN's.", "r²SCAN+rVV10 can choose the wrong magnetic order, or give one to a crystal that really has none."], "values": {"filled_shells": {"Cs 5p": {"electrons_per_atom": 6.0, "centre_eV": -8.68, "lower_mark_eV": -9.3, "upper_mark_eV": -8.1}, "Pb 6s": {"electrons_per_atom": 1.9, "centre_eV": -6.48, "lower_mark_eV": -9.2, "upper_mark_eV": -0.7}, "Pb 6p": {"electrons_per_atom": 1.5, "centre_eV": null, "lower_mark_eV": null, "upper_mark_eV": -1.7}, "Np 6d": {"electrons_per_atom": 2.2, "centre_eV": null, "lower_mark_eV": null, "upper_mark_eV": -1.3}, "Np 5f": {"electrons_per_atom": 3.9, "centre_eV": -0.9, "lower_mark_eV": -2.0, "upper_mark_eV": -0.3}, "S 3p": {"electrons_per_atom": 4.8, "centre_eV": -2.05, "lower_mark_eV": -3.5, "upper_mark_eV": -0.9}}, "shares_within_0.3_eV_of_the_valence_band_top_percent": {"S 3p": 47, "Np 5f": 37, "Pb 6s": 9, "Np 6d": 3, "Pb 6p": 1, "the rest": 3}, "shares_within_0.3_eV_of_the_conduction_band_bottom_percent": {"Np 5f": 81, "S 3p": 12, "Np 6d": 2, "Pb 6p": 1, "the rest": 4}, "shares_of_the_highest_filled_state_percent": {"S 3p": 60, "Np 5f": 23, "Pb 6s": 13, "the rest": 3}, "shares_of_the_lowest_empty_state_percent": {"Np 5f": 84, "S 3p": 8, "Np 6d": 2, "Pb 6p": 1, "Pb 6s": 1, "the rest": 3}}, "structure": {"cell": {"a": 7.36, "b": 4.182, "c": 8.291, "beta": 106.47}, "sites": [["Cs", "1a", 0, 0, 0], ["Cs", "1e", 0.5, 0.5, 0], ["Pb", "1f", 0, 0.5, 0.5], ["Np", "1g", 0.5, 0, 0.5], ["S", "2m", 0.2594, 0, 0.6876], ["S", "2n", 0.2923, 0.5, 0.3165]], "relaxed_in": "r²SCAN+rVV10", "starting_structure": "a calculated one from the Alexandria database"}, "ground_state": {"method": "r²SCAN+rVV10", "program": "our DFT code", "energy_above_hull_meV_per_atom": 0, "magnetic_order": "antiferromagnetic"}, "notes_on_the_results": {"notes": ["Part of Pb 6p lies far down, among the s bands, which pull its lower mark down to −11.8 eV, and can pull its centre too, which comes out at −3.79 eV, so neither is given as a value.", "Part of Np 6d lies far down, among the s bands, which pull its lower mark down to −12.0 eV, and can pull its centre too, which comes out at −4.22 eV, so neither is given as a value.", "The highest energy at which Cs 5p holds most of the states is −8.08 eV, and the next band begins 0.50 eV above that."]}, "run_times": {"this_property": ["Our DFT code, r²SCAN+rVV10 single point with density of states (16 atoms, 72 k-points, 364-point k-mesh for the density of states, spin-polarised): 2.9 min on 16 vCPUs (Intel Xeon)."]}}